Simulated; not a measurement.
{"film": "amorphous In–Si oxide (In:Si = 5:1)", "atoms_in_a_cell": {"In": 50, "Si": 10, "O": 95}, "method": "Plane-wave PAW calculations in our DFT code, on periodic amorphous cells of 52 to 72 metal atoms, which a learned potential quenched and r²SCAN relaxed. The other methods are single points there, and the nuclei are at rest. DD-PBE0 has 1/ε∞ of exact exchange, and HISS is a double range-separated hybrid. DD-RSH-CAM has Thomas and Fermi's range here, counting any filled outer d shells, which isn't fitted to ε(q) as the published method's is. In the gaps that share is 0.274 and that range 1.26 Å⁻¹, while for ε∞ DD-PBE0's share is 1.11 over r²SCAN's ε∞ of the cell. The structures are from the one k-point (¼, ¼, ¼), and the levels and masses from a 2×2×2 mesh that includes Γ. Permittivities are by perturbation theory, with the field on a shifted 2×2×2 mesh in r²SCAN, and at that one k-point in DD-PBE0, which lowered a hybrid's ε∞ by 1% in a cell of InGaZnO₄. The middle of the smooth cutoff is at 540 eV, or 510 in the hybrids and 570 in TASK, and the ageing's trials were at 330.", "film's_making": "The film is modelled by 6 cubic and periodic cells of 155 atoms, with no surface and no hydrogen of their own. They're fully oxidised (In at +3, Si at +4), so no cation dopes them, and they have no carriers. A learned potential cooled each from a melt, at 30 K/ps from 1,900 to 700 K, at no pressure. Its cations began mixed at random, and cells so small can't show whether they would separate. r²SCAN relaxed the cells to zero pressure, though a cube keeps a shear stress, mostly of 1 to 2 GPa, and aged them: it put a vacancy (neutral, and +2) or a proton at each O, or a hydride beside each metal atom, relaxed, undid that and relaxed again, and kept forms that were over 0.04 eV lower with no O–O or metal–metal bond. A wider search can still find lower ones. A sputtered or ALD film isn't made so, and its structure may differ.", "definitions": "The gap is from the highest filled level to the lowest empty one. The former is a localised tail state, so it isn't a Tauc gap. An edge's zero is the electrostatic potential within 0.5 Å of the O nuclei, less the free atom's, as a mean. It depends on the PAW datasets, so only changes between films in one method mean anything. Those aren't band offsets, since the zero moves with O's neighbours, as a core level does. The mass is the mean of three at the conduction band's minimum, with no carriers. The ions' part is harmonic and at fixed strain, and one soft mode can raise it greatly, so a film's is its cells' median. A metal atom is bonded to each O within 2.65 Å for In and 2.15 Å for Si. The number of atoms that a state is spread over is the inverse of the sum of their shares' squares. Bragg strength is the mean of the three largest |⟨exp(ik·r)⟩|², and crystal-like atoms are counted by Steinhardt's q₆, each for the more ordered of the cations and the anions. A cell that passed 0.35 or 25% was dropped.", "known_errors": "The following tests are of the same methods in amorphous In–Ga–Zn oxides, and not in this film. In one cell of InGaZnO₄, Γ alone gave gaps within 0.05 eV (1.1%) of this mesh's in r²SCAN, TASK, HSE06, PBE0, DD-RSH-CAM and G₀W₀, and finer meshes raised r²SCAN's ε∞ by 0.4%. G₀W₀'s gap there, at Γ, was 21% wider from HSE06 than from r²SCAN. Before any ageing, eight cells of InGaZnO₄ that were three times as large had mean gaps at Γ 11 ± 4% narrower in r²SCAN and 7 ± 2% in HSE06 than eight of 168 atoms (with standard errors). So the gap isn't converged in size, probably since a larger cell holds a deeper tail state. In r²SCAN those cells were 1.3 ± 0.8% denser, and their mean bonds 0.1 to 0.2% longer. For ten cells drawn at random across the films, r²SCAN in VASP (at 600 eV, with its own PAW datasets) gave gaps at Γ 1.2 to 2.7% narrower than our DFT code's, and pressures of 0.8 to 1.1 GPa, which our DFT code's stiffnesses turn into 0.8 to 1.2% more volume. With harder datasets, at 750 eV and Γ alone, one of them had −0.6 GPa.", "lab_check": "Measured amorphous oxides with Sn, Si or Mg were compared with the nearest of our films, or with a mean of two. Films with W, Al, Hf or any other added cation weren't checked, nor were any masses, edges or permittivities. Four densities, of In–Si and In–Sn oxides, were 7.2% off in r²SCAN (root mean square), and their changes by 60% of the measured ones, which misses our bars of 5 and 50%. In–Si's three were 5 to 9% too high and In–Sn's 4% too low, but they were measured in different ways. With no bar set, ours were 16 and 21% denser than an ALD Sn–Zn oxide and SnO₂ from solution. The peaks of nine In–O, Sn–O and Zn–O bond lengths were 0.8% off (root mean square), within our bar of 2%. Against six measured gaps of oxides with Sn or Mg, HSE06's were 17 to 45% too narrow (31% on average), which misses our bar of 15%, r²SCAN's 63% and TASK's 36%, while DD-RSH-CAM's were on average 18% too wide. HISS's and DD-PBE0's were 12 and 15% off, either way (root mean squares). No method gave the changes from film to film better than guessing none, though the papers' ways of reading a gap differ by about as much as their films do. A measured gap is an extrapolated onset, which leaves out the tail states that set these.", "cell": 3, "structure_in_r²SCAN": {"cube's_side_Å": 12.8257, "positions_Å": ["In 9.940 5.589 0.155", "In 10.856 7.410 3.309", "In 4.738 11.402 6.304", "In 4.532 7.485 2.610", "In 3.256 9.701 0.301", "In 3.163 6.324 12.365", "In 1.527 8.746 3.516", "In 11.283 2.376 11.825", "In 6.999 9.562 8.713", "In 1.994 1.669 2.895", "In 5.020 3.926 10.426", "In 9.323 4.992 6.375", "In 3.696 11.278 2.985", "In 6.029 0.581 8.400", "In 1.372 8.320 10.435", "In 12.485 5.815 5.640", "In 9.621 10.933 3.725", "In 1.716 5.617 8.710", "In 12.165 0.445 9.539", "In 2.267 11.630 9.033", "In 6.593 9.912 3.757", "In 4.557 7.263 8.821", "In 9.176 2.330 8.147", "In 10.461 10.266 8.777", "In 1.626 12.300 5.426", "In 6.588 4.713 4.127", "In 5.973 4.149 7.317", "In 4.674 12.244 11.182", "In 6.924 11.119 0.759", "In 8.208 11.777 6.599", "In 3.076 1.935 8.530", "In 10.310 12.346 0.532", "In 5.865 8.526 11.636", "In 2.935 6.763 5.579", "In 9.069 9.123 11.254", "In 11.341 6.985 8.676", "In 1.537 0.062 12.737", "In 0.576 9.122 7.023", "In 0.211 11.364 2.183", "In 8.228 8.043 1.580", "In 8.503 12.821 10.673", "In 1.226 3.125 5.931", "In 4.378 1.851 5.096", "In 12.491 7.977 0.507", "In 11.776 2.558 2.195", "In 6.542 4.886 0.440", "In 1.623 3.111 11.125", "In 7.845 6.169 9.087", "In 9.507 8.346 6.157", "In 1.348 5.326 2.945", "Si 11.039 2.360 5.361", "Si 11.972 10.621 11.617", "Si 0.104 5.155 12.734", "Si 6.306 7.409 5.889", "Si 9.003 4.910 2.894", "Si 4.101 4.092 2.159", "Si 12.024 3.690 8.765", "Si 8.440 3.618 11.071", "Si 11.430 12.323 6.479", "Si 4.216 1.936 0.180", "O 10.453 8.444 9.929", "O 11.710 1.060 6.137", "O 6.304 11.216 7.652", "O 6.419 8.129 2.612", "O 10.962 11.645 2.372", "O 5.736 3.385 5.412", "O 2.949 4.933 1.424", "O 0.533 1.368 11.399", "O 6.902 3.587 11.625", "O 3.455 0.324 3.966", "O 0.631 3.829 7.952", "O 10.789 1.474 0.786", "O 2.826 3.833 9.531", "O 3.003 6.874 10.181", "O 8.127 0.558 7.933", "O 4.011 0.142 9.177", "O 11.265 2.243 8.620", "O 8.017 4.143 7.828", "O 5.089 9.075 9.752", "O 10.933 12.238 8.039", "O 5.128 10.487 12.310", "O 12.049 3.663 5.523", "O 4.939 7.282 5.003", "O 0.712 3.377 2.934", "O 8.902 6.549 3.011", "O 2.710 6.877 3.442", "O 1.554 10.977 3.810", "O 10.368 4.573 2.097", "O 8.592 2.281 10.154", "O 12.761 11.386 6.324", "O 12.791 6.860 3.797", "O 10.447 10.473 12.183", "O 8.304 10.087 2.264", "O 12.395 3.677 10.361", "O 6.841 5.835 5.963", "O 3.371 6.169 7.487", "O 8.685 4.395 4.406", "O 12.133 11.150 10.092", "O 6.066 7.921 7.434", "O 5.665 11.234 2.315", "O 1.264 0.640 8.688", "O 1.505 5.044 11.886", "O 2.788 11.516 6.946", "O 8.757 9.877 7.430", "O 10.471 7.637 1.175", "O 2.398 11.417 1.177", "O 1.589 9.622 8.817", "O 3.616 3.154 3.385", "O 1.195 1.378 4.851", "O 9.223 6.820 7.674", "O 7.754 11.385 4.662", "O 7.447 8.371 5.266", "O 8.826 5.057 10.447", "O 10.320 9.079 4.388", "O 10.511 6.437 5.383", "O 2.607 11.635 11.185", "O 4.565 7.804 0.302", "O 12.597 11.628 12.737", "O 0.516 0.609 1.875", "O 3.112 2.599 6.602", "O 8.633 10.765 9.935", "O 10.562 0.521 10.977", "O 5.191 5.256 2.617", "O 5.088 0.622 0.010", "O 4.968 5.373 11.945", "O 0.084 9.230 2.109", "O 6.488 12.750 10.309", "O 5.302 2.659 8.690", "O 2.767 1.650 0.858", "O 11.376 8.884 7.411", "O 9.547 3.582 12.278", "O 1.955 8.127 12.492", "O 5.794 5.481 9.020", "O 11.043 4.875 8.217", "O 7.626 4.335 2.178", "O 8.007 6.384 0.198", "O 9.740 2.829 6.231", "O 1.891 8.601 5.557", "O 4.699 10.280 4.660", "O 0.456 6.112 1.192", "O 12.620 9.146 11.631", "O 8.312 12.373 12.746", "O 0.382 6.857 7.249", "O 7.574 9.209 12.667", "O 7.497 7.986 10.155", "O 0.268 6.698 9.804", "O 10.169 11.807 5.622", "O 3.320 9.216 2.379", "O 10.715 2.016 3.852", "O 12.473 3.655 0.288", "O 5.364 0.560 6.380", "O 1.637 5.065 5.187", "O 4.952 3.146 1.083", "O 11.733 6.052 12.078", "O 3.777 2.548 11.545"], "greatest_shear_stress_from_being_held_cubic_GPa": 2.4}, "network_in_r²SCAN": {"percent_of_atoms_by_their_number_of_bonds": {"In": {"4": 2, "5": 50, "6": 48}, "Si": {"4": 100}, "O": {"2": 4, "3": 62, "4": 34}}, "bonds'_quartiles_Å": {"In–O": [2.102, 2.152, 2.233], "Si–O": [1.622, 1.634, 1.644]}, "percent_of_linked_polyhedra_that_share": {"a corner": 74, "an edge": 25, "a face": 0}, "radius_of_a_cell's_widest_void_to_the_nuclei_Å": 3.2, "Bragg_strength": 0.22, "percent_of_crystal-like_atoms": 0, "mean_Bader_charges_e": {"In": 1.95, "Si": 3.31, "O": -1.38}}, "edge_states_in_HSE06": {"highest_filled": {"atoms_that_it_is_spread_over": 4, "percent_on": {"In": 5, "Si": 0, "O": 95}}, "lowest_empty": {"atoms_that_it_is_spread_over": 127, "percent_on": {"In": 44, "Si": 2, "O": 54}}}, "warnings_on_these_values": ["permittivities: soft_polar_mode", "DD-PBE0's ε∞: coarse_field_mesh"], "values": {"gap, in eV": {"r²SCAN": 1.38, "TASK": 2.3, "HSE06": 2.37, "HISS": 3.3, "DD-PBE0": 3.3, "DD-RSH-CAM": 4.01}, "valence edge against a reference at the O atoms, in eV": {"r²SCAN": -10.33, "TASK": -10.84, "HSE06": -11.07, "HISS": -12.11, "DD-PBE0": -11.65, "DD-RSH-CAM": -12.4}, "conduction edge against a reference at the O atoms, in eV": {"r²SCAN": -8.96, "TASK": -8.54, "HSE06": -8.7, "HISS": -8.81, "DD-PBE0": -8.35, "DD-RSH-CAM": -8.38}, "electron's effective mass, in m₀": {"r²SCAN": 0.261, "TASK": 0.315, "HSE06": 0.278}, "optical permittivity ε∞": {"r²SCAN": 3.92, "DD-PBE0": 3.54}, "ions' part of the static permittivity": {"r²SCAN": 9.3}, "density, in g/cm³": {"r²SCAN": 5.94}, "mean In–O bond, in Å": {"r²SCAN": 2.178}, "mean Si–O bond, in Å": {"r²SCAN": 1.633}, "mean number of bonds of In": {"r²SCAN": 5.46}, "mean number of bonds of Si": {"r²SCAN": 4.0}, "mean number of bonds of O": {"r²SCAN": 3.29}}, "ageing_in_r²SCAN": {"trials": 554, "distinct_lower_forms_found,_summed_over_their_rounds": 3, "lower_forms_taken": 2, "each_cell's_fall_in_energy_eV": [0.23], "like_trials_afterwards_at_random_sites": 24, "falls_of_over_0.04_eV_in_those": []}, "note_on_the_runs": "A run of the ageing, or of its test, holds up to about 50 relaxations, of which only the longest gives the steps and atoms below. A figure in a warning there is one run's.", "run_times": ["anneals by molecular dynamics, and relaxations with a learned potential, and not DFT, 3 runs (155 atoms): 42 to 335 s each on one shared H100.", "r²SCAN relaxation of the atoms and the volume, in our DFT code, 3 runs (155 atoms): 19 to 187 s each on 16 vCPUs (AMD EPYC, Intel Xeon).", "rough r²SCAN relaxations that age the cell, in our DFT code, 186 runs (154 to 156 atoms): 145 to 1,456 s each on 8 vCPUs (AMD EPYC, Intel Xeon).", "r²SCAN relaxations of the ageing's lower forms, in our DFT code, 2 runs (155 atoms): 157 to 283 s each on 16 vCPUs (Intel Xeon).", "permittivities by perturbation theory, in r²SCAN and then DD-PBE0, in our DFT code (155 atoms): 101 s on one H100.", "single points in r²SCAN, TASK, HSE06, HISS, DD-PBE0, DD-RSH-CAM, with the search for lower states, in our DFT code (155 atoms): 169 s on one H100.", "effective masses by perturbation theory, in r²SCAN, TASK and HSE06, in our DFT code (155 atoms): 22 s on one H100.", "r²SCAN relaxations that test the cell's ageing, in our DFT code (156 atoms): 2,244 s on 16 vCPUs (Intel Xeon)."]}